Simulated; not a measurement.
{"what": "Modifying a surface, as before an etch: added Br, on bare Si₀.₅Ge₀.₅(100), with buckled dimers (p(2×2))", "coverage": "10 Br atoms in the cell, which is 8.2 per nm², or 5/4 for each (1×1) cell of the unreconstructed face", "series": "The coverage changes, through 2, 4, 6, 8, 10, 12 and 16 in the cell.", "method": "Plane-wave PAW DFT in our DFT code, with a smooth cutoff centred on 570 eV, a Γ-centred 3×3 mesh, a dipole correction, and Gaussian smearing of 0.02 eV, extrapolated to zero. Slabs and gases were relaxed in r²SCAN+rVV10. RPBE, rev-vdW-DF2 and HSE06 are single points on the r²SCAN+rVV10 structures and lattice, and of those only rev-vdW-DF2 has dispersion. The cell keeps the untreated lattice, so a modified layer can be strained. Energies have no zero-point, thermal or spin–orbit terms, and none is a barrier. Each slab's energy had a search for lower electronic states, spin-polarised ones included (a lighter one in HSE06). Each gas is the lowest of a few shapes, in each functional's own lowest spin, which needn't be the measured ground state.", "starting_surface": "Ge₂₈H₁₆Si₂₈, over 122.5 Å². The slab was cut from the bulk crystal, with 7 atomic layers and an H-capped back. The lowest 2 layers and their H are held. The alloy is one random arrangement, with each layer half Ge and every dimer Si–Ge, whereas Ge gathers at a real face.", "search": "Basin hopping with short anneals, on the learned potentials PET-MAD-XS and PET-MAD-S (1.6), which have no spin, tried 7,925 structures, with the added atoms on the surface, in its bonds and beneath it. From the lowest, 400 more were tried on another learned potential. The lowest structures at a neighbouring coverage (after a further search) and with other added elements were also tried here, first on a learned potential. The structure shown was missed by this coverage's own search, and found by a further search from a neighbouring coverage's lowest. The surface's own atoms could move, but none was added or lost. A structure didn't count if a molecule had come off, if two like added atoms had bonded, if one lay among the held atoms, or if it stood over 6 Å above the starting top. In a rebuilt layer Si and Ge could change places, so its mean, and its step from a plain overlayer, can include that gain. DFT calculated 23 of them and relaxed 16, with PET-MAD-S choosing the optimiser's steps. The lowest in this cell needn't be the real surface's form, nor one that it can reach.", "known_errors": "This kind's check against measurements passed for structures, and missed for energies and levels. In r²SCAN+rVV10, 25 bond lengths of adatoms on metals, Si and Ge were off by a mean 1.3% (0.03 Å), and the commonest site was right in all 30 layers, though for I on Ni(100) the lowest structure was a rebuilt one, and not the measured overlayer. It overbound H, O, Cl and I on metals by a mean 12% of the bond to the free atom (0.41 eV in 14 cases, against a mark of 8%), and by 28% in the four with a halogen. On those 14, rev-vdW-DF2 erred by 12% and RPBE by 5%. They take the lowest calculated coverage, which can be below the measured one. In r²SCAN+rVV10, eight changes of a work function, ionisation energy or electron affinity were off by a mean 38% (0.51 eV, against a mark of 25%), and 11 of 12 measured signs were right. The largest error was 87% (2.6 eV), for O on diamond, where the search found a rebuilt layer that the real surface needn't have. No binding energy was checked on a semiconductor. Against nine measured enthalpies of reactions among main-group gases, the bare electronic energies were off by a mean 2% (0.16 eV) in r²SCAN+rVV10, 8% in RPBE, 5% in rev-vdW-DF2 and 2% in HSE06. Against four of tungsten's fluorides, which also lack spin–orbit coupling, r²SCAN+rVV10 overbound by a mean 7% (0.9 eV). Removal energies haven't been checked against measurements, and aren't etch rates. They can jump by several eV between coverages, with how well the hole heals. Of about 1,600 whose remaining atoms another calculation also reached, a fifth were over 10% lower with the rest in its lowest known form. RPBE's removal energies can be far below the others'. In one test each on Si, TiN and HfO₂, relaxing the slabs in RPBE at its own volume raised them by 1, 5 and 19% (up to 0.65 eV), which closed under a fifth of that difference. A second search, twice as hard and from another seed, ended over 0.05 eV a cell above or below the first in 3 of 78 plain overlayers, and in 33 of 76 rebuilt layers. Those 33 differed by a median 3% of the mean reaction energy (0.04 eV), and four by over 10%. On the same structures and one k-point, VASP differed from our DFT code by a mean 0.7% in both 173 reaction energies (0.01 eV) and 100 removal energies (0.03 eV). Lower structures can still have been missed. A rebuilt layer's shift of levels depends on the structure that its search ended in, which all the methods share. In 76 such layers a second search moved it by a mean 22% (0.24 eV) in r²SCAN+rVV10, and by up to 2 eV, with a change of sign. It moved 78 plain overlayers' shifts by a mean 4%, and seven of those by 0.05 to 0.5 eV.", "lowest_structure_in_r²SCAN+rVV10": "Back bonds broken in the cell: 10. Added atoms that lie beneath a neighbour: 0. Atoms other than H, N, O, S and halogens that lie over 1.2 Å from the starting places that they best match: 2 Ge (up to 4.1 Å) and 2 Si (up to 3.0 Å; 1 lifted by over 1.5 Å, and at most 2.9). New bonds among the surface's own atoms: 4 Ge–Ge, 2 Si–Si and 2 Ge–Si.", "reaction_energies_eV (negative is downhill)": [{"reaction": "1/2 Br₂(g) → Br(surface)", "mean_from_the_starting_surface": {"r²SCAN+rVV10": -1.92, "RPBE": -1.35, "rev-vdW-DF2": -1.71, "HSE06": -1.67}, "methods_on_its_sign": "they agree", "mean_from_8_to_10_in_the_cell": {"r²SCAN+rVV10": -0.76, "RPBE": -0.23, "rev-vdW-DF2": -0.79, "HSE06": -0.4}}, {"reaction": "Br(g) → Br(surface)", "mean_from_the_starting_surface": {"r²SCAN+rVV10": -3.08, "RPBE": -2.47, "rev-vdW-DF2": -2.95, "HSE06": -2.81}, "methods_on_its_sign": "they agree"}, {"reaction": "HBr(g) → Br(surface) + 1/2 H₂(g)", "mean_from_the_starting_surface": {"r²SCAN+rVV10": -1.39, "RPBE": -0.88, "rev-vdW-DF2": -1.27, "HSE06": -1.13}, "methods_on_its_sign": "they agree"}], "taking_off_an_atom": {"about": "The energy to take one atom of the surface into the gas, alone or with ligands from within 5 Å. PET-MAD-S ranked up to 12 unlike atoms that have enough within that reach, mostly with only their own and the nearest others, and DFT relaxed what the easiest of those left behind. That had no further search, so each value is an upper bound on its reaction's energy in this cell. A lone atom was taken from a modified site. Bonds and moves are net changes, since a like atom can drop into the hole. Only these products were tried.", "from_this_surface": [{"leaves_as": "SiBr₃(g)", "its_unpaired_electrons_in_r²SCAN+rVV10": 1, "energy_eV": {"r²SCAN+rVV10": 2.25, "RPBE": 0.77, "rev-vdW-DF2": 2.13, "HSE06": 1.6}, "methods_on_the_sign": "they agree", "bonds_cut": {"Ge–Si": 1}, "its_ligands": "It had 3 of its 3 ligands already.", "atoms_tried": 5, "largest_move_of_the_rest_Å": 0.59}, {"leaves_as": "GeBr(g)", "its_unpaired_electrons_in_r²SCAN+rVV10": 1, "energy_eV": {"r²SCAN+rVV10": 4.42, "RPBE": 2.98, "rev-vdW-DF2": 4.2, "HSE06": 3.92}, "methods_on_the_sign": "they agree", "bonds_cut": {"Ge–Ge": 2, "Ge–Si": 1, "Si–Br": 1}, "net_bonds_gained_by_the_rest": {"Ge–Si": 1}, "its_ligands": "It had 1 of its 1 ligand already.", "atoms_tried": 6, "largest_move_of_the_rest_Å": 2.31, "with_the_rest_in_its_lowest_known_form": {"about": "Another calculation reached a lower structure of the remaining atoms, by taking GeBr off the surface with added Br (10 in the cell), in another structure of that surface. Getting there from this one may take several hops, which weren't calculated.", "energy_eV": {"r²SCAN+rVV10": 3.69, "RPBE": 2.21, "rev-vdW-DF2": 3.31, "HSE06": 3.12}, "doubts": ["Some of these results are doubtful; see the notes after them."], "notes_on_the_results": {"doubts": ["In HSE06 the program warned of: unconfirmed state."]}}}, {"leaves_as": "SiBr₄(g)", "its_unpaired_electrons_in_r²SCAN+rVV10": 0, "energy_eV": {"r²SCAN+rVV10": 1.59, "RPBE": -0.19, "rev-vdW-DF2": 1.3, "HSE06": 0.72}, "methods_on_the_sign": "they disagree, though the two with dispersion agree", "bonds_cut": {"Ge–Si": 1, "Ge–Br": 1}, "its_ligands": "It had 3 of its 4 ligands, and took 1 from other atoms.", "atoms_tried": 5, "largest_move_of_the_rest_Å": 0.64}, {"leaves_as": "GeBr₄(g)", "its_unpaired_electrons_in_r²SCAN+rVV10": 0, "energy_eV": {"r²SCAN+rVV10": 2.88, "RPBE": 0.81, "rev-vdW-DF2": 2.58, "HSE06": 1.97}, "methods_on_the_sign": "they agree", "bonds_cut": {"Ge–Ge": 2, "Ge–Si": 2, "Si–Br": 4, "Ge–Br": 1}, "net_bonds_gained_by_the_rest": {"Ge–Si": 2, "Si–Si": 1}, "its_ligands": "It had none of its 4 ligands, and took 4 from other atoms.", "atoms_tried": 5, "largest_move_of_the_rest_Å": 2.26}], "from_the_starting_surface": [{"leaves_as": "Si(g)", "its_unpaired_electrons_in_r²SCAN+rVV10": 2, "energy_eV": {"r²SCAN+rVV10": 5.72, "RPBE": 4.77, "rev-vdW-DF2": 5.21, "HSE06": 5.53}, "methods_on_the_sign": "they agree", "bonds_cut": {"Ge–Si": 3}, "atoms_tried": 8, "largest_move_of_the_rest_Å": 0.72}, {"leaves_as": "Ge(g)", "its_unpaired_electrons_in_r²SCAN+rVV10": 2, "energy_eV": {"r²SCAN+rVV10": 5.24, "RPBE": 4.19, "rev-vdW-DF2": 4.74, "HSE06": 4.98}, "methods_on_the_sign": "they agree", "bonds_cut": {"Ge–Ge": 3, "Ge–Si": 1}, "net_bonds_gained_by_the_rest": {"Ge–Si": 1}, "atoms_tried": 8, "largest_move_of_the_rest_Å": 2.6}]}, "the_modified_layer": {"about": "All in r²SCAN+rVV10, as means over each group. For the surface's own atoms, two numbers are the values before and after the modification. Bonds are judged by distance. A back bond joins two of the starting surface's atoms, other than H and terminal groups, and counts as broken once it's 25% longer or another atom has gone into it. ICOHP (more negative for a stronger covalent bond, and not a bond energy) and the bond order ICOBI come from our DFT code's own, still provisional projection, and compare only between bonds of the same elements. Bader's charges are left out where their basins are in doubt. Löwdin's depend on the projection, and show only trends.", "added_atoms": [{"atoms": "8 Br, bonded to 1 Si", "height_over_those_Å": 1.43, "Bader_charge_e": -0.68, "Löwdin_charge_e": -0.13, "Br–Si": {"length_Å": 2.222, "ICOHP_eV": -6.41, "ICOBI": 0.92}}, {"atoms": "1 Br, bonded to 1 Ge", "height_over_those_Å": 2.07, "Bader_charge_e": -0.44, "Löwdin_charge_e": -0.17, "Br–Ge": {"length_Å": 2.327, "ICOHP_eV": -5.63, "ICOBI": 0.9}}, {"atoms": "1 Br, bonded to 1 Ge and 1 Si", "height_over_those_Å": 1.21, "Bader_charge_e": -0.57, "Löwdin_charge_e": 0.0, "Br–Si": {"length_Å": 2.361, "ICOHP_eV": -4.68, "ICOBI": 0.72}, "Br–Ge": {"length_Å": 2.671, "ICOHP_eV": -2.53, "ICOBI": 0.47}}], "lowest_and_highest_added_atom_over_the_starting_top_Å": [-0.58, 3.5], "mean_distance_to_the_nearest_like_added_atom_Å": {"Br": 3.49}, "the_surface's_atoms": [{"atoms": "2 Ge, bonded to 1 Br of the added atoms", "rise_Å": -0.31, "Bader_charge_e": [-0.05, 0.17], "change_of_Löwdin_charge_e": 0.24, "back_bonds_an_atom": {"before": 3.5, "kept": 3.0, "broken": 0.5}, "kept_back_bonds": {"to": "Ge, Si", "length_Å": [2.468, 2.432], "ICOHP_eV": [-4.89, -5.21], "ICOBI": [0.881, 0.873]}}, {"atoms": "4 Si, bonded to 1 Br of the added atoms", "rise_Å": 0.48, "Bader_charge_e": [0.14, 0.65], "change_of_Löwdin_charge_e": 0.12, "back_bonds_an_atom": {"before": 3.5, "kept": 2.0, "broken": 1.5, "new": {"Si": 0.8, "Ge": 0.2}}, "kept_back_bonds": {"to": "Ge, Si", "length_Å": [2.369, 2.399], "ICOHP_eV": [-5.58, -5.26], "ICOBI": [0.955, 0.875]}}, {"atoms": "1 Si, bonded to 2 Br of the added atoms", "rise_Å": 0.65, "Bader_charge_e": [-0.15, 1.3], "change_of_Löwdin_charge_e": 0.28, "back_bonds_an_atom": {"before": 3.0, "kept": 2.0, "broken": 1.0}, "kept_back_bonds": {"to": "Ge, Si", "length_Å": [2.393, 2.379], "ICOHP_eV": [-5.42, -5.4], "ICOBI": [0.985, 0.871]}}, {"atoms": "1 lifted Si, bonded to 3 Br of the added atoms", "rise_Å": 2.91, "Bader_charge_e": [0.03, 1.96], "change_of_Löwdin_charge_e": 0.45, "back_bonds_an_atom": {"before": 3.0, "kept": 0.0, "broken": 3.0, "new": {"Ge": 1.0}}}], "broken_back_bonds_in_the_cell": 10}, "levels_eV": {"about": "The edges are the highest filled and lowest empty levels on the mesh, from the vacuum over the top face. The whole slab's are often states of its untreated back, so the upper half's take only levels with a third or more of their weight above about the starting slab's middle, and can jump by 1 eV or more as a level crosses that share. They are a thin slab's, which may be surface states, and aren't the bulk's ionisation energy or electron affinity.", "edges": {"r²SCAN+rVV10": {"before": {"whole_slab": [-5.28, -4.82], "upper_half": [-5.28, -4.82]}, "after": {"whole_slab": [-5.54, -4.82], "upper_half": [-5.54, -4.82]}}, "HSE06": {"before": {"whole_slab": [-5.42, -4.61], "upper_half": [-5.42, -4.61]}, "after": {"whole_slab": [-5.73, -4.68], "upper_half": [-5.73, -4.68]}}}, "rise_of_the_vacuum_level_over_the_held_atoms'_potential": {"r²SCAN+rVV10": 0.59, "RPBE": 0.61, "rev-vdW-DF2": 0.63, "HSE06": 0.71}}, "other_structures": {"others_that_r²SCAN+rVV10_relaxed_to_within_0.01_to_0.2_eV_a_cell": 2, "some_with_other_sites_or_bonds (which needn't be the next lowest)": [{"r²SCAN+rVV10_energy_above_this_one_eV_a_cell": 0.04, "added_atoms": "10 Br bonded to 1 Si. Broken bonds of the surface's own: 13. New ones: 11."}, {"r²SCAN+rVV10_energy_above_this_one_eV_a_cell": 0.15, "added_atoms": "6 Br bonded to 1 Si; 3 Br bonded to 1 Ge; 1 Br bonded to 2 Ge. Broken bonds of the surface's own: 6. New ones: 4."}]}, "structure": {"about": "Relaxed in r²SCAN+rVV10, in Cartesian Å, and without its 48 deepest atoms.", "cell": [[11.067, 0.0, 0.0], [0.0, 11.067, 0.0], [0.0, 0.0, 29.0]], "added": ["Br 6.65 6.31 15.04", "Br 5.50 3.13 14.16", "Br 3.32 6.00 13.84", "Br 10.82 5.55 13.30", "Br 2.19 2.45 13.20", "Br 5.25 10.65 13.17", "Br 8.40 8.62 13.12", "Br 1.15 9.82 12.81", "Br 9.80 1.17 12.52", "Br 3.25 8.06 10.95"], "others": ["Si 5.40 5.28 13.54", "Ge 7.90 3.33 11.65", "Si 0.07 10.99 11.26", "Ge 6.11 5.12 11.25", "Si 10.44 6.07 11.18", "Ge 3.22 2.16 11.13", "Si 5.01 0.45 11.13", "Si 8.80 7.84 11.08", "Ge 6.90 1.56 10.09", "Ge 4.22 4.12 10.04", "Ge 9.57 4.20 9.91", "Si 6.98 6.91 9.91", "Ge 9.74 9.65 9.88", "Si 1.40 1.30 9.83", "Ge 1.21 6.79 9.79", "Si 4.23 9.80 9.69", "Ge 8.26 0.08 8.63", "Si 0.01 2.80 8.59", "Ge 2.77 5.39 8.55", "Si 5.65 8.33 8.54", "Ge 5.53 2.77 8.47", "Si 8.27 5.56 8.43", "Si 2.69 11.01 8.39", "Ge 0.02 8.35 8.35"]}, "beyond_DFT": {"method": "The RPA is exact exchange and the random-phase approximation's correlation on PBEsol's orbitals, in our DFT code, as single points without spin on the r²SCAN+rVV10 structures, and rSE adds renormalised single excitations. The slabs have one shifted k-point, or 2×2 where that needed a large correction, and 10 Å or more of vacuum, and the response a cutoff of 200 eV, with our DFT code's own corrections for the mesh and that cutoff. A 2×2 mesh moved three such energies by at most 2%, and six with large corrections by 1 to 22% (about 0.02 eV at most). 400 eV moved three on Si(100) by about 1%. These values haven't been checked against measurements.", "k_mesh": "1×1", "reaction": "1/2 Br₂(g) → Br(surface)", "mean_from_the_starting_surface_eV": {"RPA": -1.78, "RPA+rSE": -1.87}}, "run_times": ["r²SCAN+rVV10 relaxation of the starting surface in our DFT code, with other functionals' single points (72 atoms): 2,432 s on 16 vCPUs (Intel Xeon).", "r²SCAN+rVV10 relaxations of a gas in our DFT code, with other functionals' single points, 10 runs (1 to 5 atoms): 29 to 864 s each on 8 vCPUs (AMD EPYC, Intel Xeon).", "relaxations with the treatment undone, on the learned potential PET-MAD-S (1.6): 23 s on 16 vCPUs (AMD EPYC 9755).", "r²SCAN+rVV10 relaxations of the surfaces that products leave behind, in our DFT code, with other functionals' single points, 3 runs (71 to 80 atoms): 6,464 to 15,107 s each on 16 vCPUs (AMD EPYC, AMD EPYC 9755, Intel Xeon 6975P-C).", "HSE06 single points in our DFT code, from r²SCAN+rVV10's states (71 atoms): 4,249 s on 32 vCPUs (AMD EPYC 9755).", "basin hopping on the learned potentials PET-MAD-XS and PET-MAD-S (1.6), 4 runs (82 atoms): 1,403 to 2,815 s each on 16 vCPUs (AMD EPYC, Intel Xeon).", "random changes to structures, with no calculation, 2 runs: 5 to 6 s each on 4 vCPUs (AMD EPYC, Intel Xeon).", "relaxations with a learned potential, and not DFT, 5 runs (82 atoms): 1 to 18 s each on one shared H100.", "r²SCAN+rVV10 relaxations of a coverage's candidates in our DFT code, with other functionals' single points, 3 runs (82 atoms): 1,261 to 4,152 s each on 16 vCPUs (Intel Xeon, Intel Xeon 6975P-C).", "HSE06 single points in our DFT code, from r²SCAN+rVV10's states, 2 runs (80 atoms): 50 to 173 s each on one H100.", "the RPA on PBEsol's orbitals, in our DFT code, 3 runs (2 to 82 atoms): 18 to 73 s each on one H100."]}